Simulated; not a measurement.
{"formula": "AgCu2TaS4", "space_group": "P-42m", "property": "phonon spectrum", "method": {"name": "harmonic phonons by finite displacements in r²SCAN", "program": "The DFT code for the forces and phonopy 4.13 for the interpolation, with our own scripts for the force constants and sums", "known_error": "In our tests of r²SCAN on insulators without moments, the highest optical frequency at Γ, without any longitudinal shift, was typically 1.3% from the measured one (91 crystals) and the entropy at 298 K 1.2% (62), with nine in ten within about 6 and 4%, but one soft polar mode was 30% too low."}, "notes": ["The force constants are from frozen waves at 6 distinct wavevectors, on a superlattice that is at least 11 Å across.", "The LO–TO splitting is from Born charges and ε∞ found by perturbation theory with r²SCAN.", "The sums over the modes are given whether or not the crystal survives to each temperature, and leave out anharmonicity and thermal expansion.", "An instability between the calculated wavevectors could be missed, as could a weak one to a uniform strain.", "The Debye temperature is that of a Debye spectrum with the same mean frequency, and can lie far from the usual one, which rests on the sound waves.", "The dispersion's lines are in the reciprocal axes of the conventional cell, and run from Γ up to the wave that doubles the primitive cell. A point with * is interpolated, which is least sure for the lowest branches, and can make a real mode imaginary. At ζ = 0 the longitudinal modes have their shift for that direction.", "The values leave out spin–orbit coupling.", "The remaining notes are on the crystal's structure and ground state.", "r²SCAN puts Cu's and Ag's filled d levels too high, so such a compound's gap is typically 0.6 to 1.1 eV too narrow, and can close."], "structure": {"cell": {"a": 5.536, "c": 5.982}, "sites": [["Ag", "1a", 0, 0, 0], ["Cu", "2f", 0.5, 0, 0.5], ["Ta", "1c", 0, 0, 0.5], ["S", "4n", 0.2467, 0.2467, 0.287]], "relaxed_in": "r²SCAN", "starting_structure": "a calculated one, made by putting other elements into a structure from the Materials Project or the Crystallography Open Database and relaxing it with the learned potential PET-OMat"}, "values": {"has_imaginary_modes": false, "highest_frequency_cm-1": 414, "optical_frequencies_at_gamma_cm-1": [55, 55, 86, 112, 112, 121, 126, 177, 177, 219, 219, 235, 245, 250, 250, 267, 275, 400, 400, 402, 414], "frequencies_at_zone_boundary_cm-1": {"R": [26, 52, 57, 75, 84, 86, 102, 108, 127, 128, 164, 178, 202, 226, 235, 253, 257, 257, 263, 267, 402, 405, 405, 413], "Z": [28, 28, 52, 52, 73, 88, 112, 113, 113, 126, 177, 177, 214, 214, 239, 248, 253, 253, 265, 273, 400, 400, 408, 414], "X": [33, 38, 54, 61, 77, 87, 99, 120, 127, 128, 163, 178, 208, 231, 232, 254, 254, 255, 263, 266, 399, 400, 408, 414], "A": [33, 33, 46, 86, 86, 89, 105, 126, 126, 135, 148, 174, 213, 213, 231, 244, 253, 263, 272, 272, 407, 407, 408, 414], "M": [44, 49, 49, 58, 86, 86, 120, 122, 122, 136, 149, 173, 220, 220, 228, 246, 255, 260, 269, 269, 402, 405, 405, 414]}, "dispersion_cm-1": {"(ζ, 0, 0)": {"ζ = 0": [0, 0, 0, 55, 56, 86, 112, 112, 121, 126, 177, 177, 219, 219, 235, 245, 250, 251, 267, 275, 400, 401, 410, 414], "ζ = 1/8*": [11, 14, 30, 56, 57, 85, 111, 113, 121, 126, 176, 177, 217, 220, 234, 246, 251, 251, 266, 274, 400, 401, 410, 414], "ζ = 1/4*": [21, 27, 49, 58, 66, 82, 106, 117, 120, 127, 172, 178, 212, 224, 233, 250, 253, 254, 264, 272, 400, 401, 409, 414], "ζ = 3/8*": [29, 35, 53, 60, 78, 81, 101, 120, 123, 127, 166, 178, 209, 229, 231, 253, 254, 255, 262, 269, 399, 400, 408, 414], "ζ = 1/2": [33, 38, 54, 61, 77, 87, 99, 120, 127, 128, 163, 178, 208, 231, 232, 254, 254, 255, 263, 266, 399, 400, 408, 414]}, "(ζ, ζ, 0)": {"ζ = 0": [0, 0, 0, 55, 56, 86, 112, 112, 121, 126, 177, 177, 219, 219, 235, 245, 250, 251, 267, 275, 400, 401, 410, 414], "ζ = 1/8*": [16, 27, 36, 56, 60, 84, 111, 112, 121, 127, 175, 177, 218, 218, 234, 247, 251, 253, 266, 274, 401, 401, 409, 414], "ζ = 1/4*": [32, 45, 52, 58, 76, 80, 110, 112, 121, 130, 168, 177, 217, 218, 233, 251, 254, 256, 264, 271, 401, 402, 407, 414], "ζ = 3/8*": [45, 48, 52, 56, 84, 85, 115, 118, 120, 134, 157, 174, 219, 219, 230, 249, 255, 258, 267, 269, 402, 404, 406, 414], "ζ = 1/2": [44, 49, 49, 58, 86, 86, 120, 122, 122, 136, 149, 173, 220, 220, 228, 246, 255, 260, 269, 269, 402, 405, 405, 414]}, "(0, 0, ζ)": {"ζ = 0": [0, 0, 0, 55, 55, 86, 112, 112, 121, 126, 177, 177, 219, 219, 235, 247, 250, 250, 267, 275, 400, 400, 409, 414], "ζ = 1/8*": [10, 10, 25, 55, 55, 86, 112, 112, 121, 126, 177, 177, 218, 218, 235, 247, 250, 250, 267, 275, 400, 400, 409, 414], "ζ = 1/4*": [19, 19, 48, 54, 54, 87, 113, 113, 119, 125, 177, 177, 216, 216, 237, 247, 251, 251, 266, 274, 400, 400, 409, 414], "ζ = 3/8*": [26, 26, 52, 52, 66, 88, 113, 113, 115, 125, 177, 177, 215, 215, 238, 248, 252, 252, 266, 273, 400, 400, 408, 414], "ζ = 1/2": [28, 28, 52, 52, 73, 88, 112, 113, 113, 126, 177, 177, 214, 214, 239, 248, 253, 253, 265, 273, 400, 400, 408, 414]}}, "density_of_states": {"bin_width_cm-1": 25, "percent_of_modes": [1, 8, 9, 7, 12, 5, 4, 4, 8, 6, 19, 0, 0, 0, 0, 0, 16]}, "mean_frequency_cm-1": 198, "mean_frequency_by_element_cm-1": {"Ag": 78, "Cu": 131, "Ta": 160, "S": 272}, "debye_temperature_of_the_mean_frequency_K": 380, "widest_gap_cm-1": 124, "branch_groups": [{"branches": 6, "range_cm-1": [0, 91], "kinetic_energy_percent": {"Cu": 37, "Ag": 32, "S": 16, "Ta": 15}}, {"branches": 4, "range_cm-1": [99, 136], "kinetic_energy_percent": {"Cu": 37, "Ta": 31, "Ag": 24}}, {"branches": 2, "range_cm-1": [148, 178], "kinetic_energy_percent": {"Cu": 74, "S": 14, "Ta": 12}}, {"branches": 8, "range_cm-1": [202, 275], "kinetic_energy_percent": {"S": 88}}, {"branches": 4, "range_cm-1": [399, 414], "kinetic_energy_percent": {"S": 86, "Ta": 13}}], "zero_point_energy_meV_per_atom": 36.9, "vibrational_free_energy_meV_per_atom": {"50 K": 36, "100 K": 32, "200 K": 12, "298 K": -17, "600 K": -149, "1000 K": -382}, "vibrational_entropy_J_per_K_mol_atoms": {"50 K": 4.9, "100 K": 12.2, "200 K": 24.3, "298 K": 32.9, "600 K": 49.5, "1000 K": 62.0}, "isochoric_heat_capacity_J_per_K_mol_atoms": {"50 K": 7.4, "100 K": 14.1, "200 K": 20.5, "298 K": 22.7, "600 K": 24.3, "1000 K": 24.7}, "isochoric_specific_heat_at_298_K_J_per_g_K": 0.333, "mean_on_site_force_constant_N_per_m": {"Ag": 54, "Cu": 79, "Ta": 428, "S": 159}, "rms_displacement_along_one_axis_at_298_K_Å": {"Ag": 0.159, "Cu": 0.127, "Ta": 0.086, "S": 0.109}, "rms_displacement_along_one_axis_at_0_K_Å": {"Ag": 0.052, "Cu": 0.052, "Ta": 0.031, "S": 0.051}, "rms_displacement_by_axis_at_298_K_Å": {"Ag": {"c": 0.1, "perpendicular to c": 0.182}, "Cu": {"c": 0.146, "perpendicular to c": 0.117}, "Ta": {"c": 0.091, "perpendicular to c": 0.083}, "S": {"c": 0.114, "perpendicular to c": 0.107}}}, "ground_state": {"method": "r²SCAN", "program": "dft", "energy_above_hull_meV_per_atom": 0, "magnetic_order": "none"}, "notes_on_the_results": {"notes": ["The optical frequencies at Γ are without the shift of the longitudinal modes, which takes none above the highest.", "The zone's boundary is listed only where a wave doubles the cell. The softest mode there has 69% of its kinetic energy on Ag, 15% on S and 14% on Cu. Ag moves furthest."]}, "run_times": {"this_property": ["r²SCAN single point, 11 runs (8 atoms, 128 k-points): 14 to 27 s each on 4 vCPUs (AMD EPYC), summing to 4.1 min.", "r²SCAN single point, 27 runs (16 atoms): from 10 s to 20 s (both of those: 64 k-points) on 16 vCPUs (AMD EPYC), summing to 6.1 min.", "r²SCAN DFPT permittivity and Born charges with their ground state (8 atoms, 5×5×5 k-mesh, further k-points of its own for the field's response): 12 s on 16 vCPUs (AMD EPYC).", "phonopy, phonon spectrum and thermal properties from given force constants (8 atoms): 1 s on 4 vCPUs (AMD EPYC).", "phonopy, phonon density of states from given force constants (8 atoms): 1 s on 4 vCPUs (AMD EPYC).", "phonopy, phonon dispersion from given force constants (8 atoms): 1 s on 4 vCPUs (AMD EPYC).", "Together these used 1.9 vCPU-hours."]}}